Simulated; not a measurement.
{"formula": "Sc2Cu3", "space_group": "Fdd2", "property": "relaxed structure and formation energy", "method": {"name": "r²SCAN", "program": "dft", "known_error": "On alloys and other crystals with few anions or none in our tests, it missed measured formation enthalpies by 0.05 eV per atom and volumes by 1.5% on average. Its competing phases and elements may have used any of our builds. Put on one zero, their energies agreed within 0.13 meV per atom in nine of ten, but about one magnetic run in fifty ended in another state."}, "notes": ["A learned potential took the relaxation's first steps, and DFT finished it. No distortion of lower symmetry was looked for, except any that an order of spins or orbitals brings, so the crystal may be unstable against one.", "The hull is built from a list of measured and predicted phases of these elements, in the same method. Most of those were relaxed by a learned potential and then loosely by DFT, which in a few left the potential's cell as it was.", "In our tests the cohesive energies of 22 transition metals missed by 0.4 eV per atom on average, and a compound carries its elements' errors in proportion.", "The states at the Fermi level are averaged over about 0.1 eV.", "A label such as Cu1 counts that element's sites, in the structure's order.", "The formation energy is relative to hcp Sc (ferromagnetic in r²SCAN, unlike the real metal; the moments lower that metal by about 40 meV per Sc atom) and fcc Cu.", "Our list of phases has no other structure of this formula, so none was compared."], "structure": {"cell": {"a": 8.748, "b": 14.456, "c": 5.107}, "sites": [["Sc", "16b", 0.0793, 0.2, 0], ["Cu", "8a", 0, 0, 0.197], ["Cu", "16b", 0.0719, 0.1239, 0.5028]], "relaxed_in": "r²SCAN", "before_relaxation": {"source": "a calculated one from the Alexandria database", "space_group": "Fdd2", "cell": {"a": 8.937, "b": 14.307, "c": 5.172}, "sites": [["Sc", "16b", 0.079, 0.1992, 0], ["Cu", "8a", 0, 0, 0.185], ["Cu", "16b", 0.0718, 0.1229, 0.5044]]}}, "values": {"formation_energy_eV_per_atom": -0.197, "energy_above_hull_meV_per_atom": 58, "cohesive_energy_eV_per_atom": 4.14, "band_gap_eV": 0.0, "states_at_fermi_level_per_eV_per_atom": 0.78, "unenhanced_sommerfeld_coefficient_mJ_per_K2_per_mol_of_atoms": 1.85, "density_g_per_cm3": 5.77, "volume_Å3_per_atom": 16.15, "magnetic_order": "none", "dimensions_of_bonding": 3, "is_polar": true, "nearest_neighbours_Å": {"Cu–Cu": 2.41, "Sc–Cu": 2.69}, "neighbours": {"Sc": "10 Cu at 2.69 to 3.28 Å and 5 Sc (2 at 3.25, 1 at 3.32 and 2 at 3.33 Å)", "Cu1": "4 Cu (2 at 2.41 and 2 at 2.46 Å) and 8 Sc at 2.82 to 3.28 Å [distorted icosahedron]", "Cu2": "4 Cu (1 at 2.41, 1 at 2.46 and 2 at 2.53 Å) and 6 Sc at 2.69 to 2.94 Å"}, "lowest_mixture_of_other_formulas": [{"formula": "ScCu2", "space_group": "I4/mmm", "share_of_atoms": 0.6, "formation_energy_eV_per_atom": -0.245, "structure_is_from": "the Materials Project"}, {"formula": "ScCu", "space_group": "Pm-3m", "share_of_atoms": 0.4, "formation_energy_eV_per_atom": -0.27, "structure_is_from": "the Materials Project"}], "energy_above_that_mixture_meV_per_atom": 58}, "notes_on_the_results": {"notes": ["No lower state came from starting with parallel or opposed spins."]}, "run_times": {"relaxation_and_ground_state": ["The learned potential PET-MAD, first guess at the structure, which DFT may not use (10 atoms): 13 s on 4 vCPUs (AMD EPYC).", "r²SCAN single point, 7 runs (10 atoms): from 14 s (245 k-points, light settings) to 36 s (600 k-points) on 4 vCPUs (AMD EPYC), summing to 2.8 min.", "r²SCAN single point, 5 runs (spin-polarised, light settings): from 12 s (10 atoms, 245 k-points) to 33 s (20 atoms, 120 k-points) on 16 vCPUs, summing to 1.9 min.", "r²SCAN relaxation (10 atoms, 240 k-points, 7 steps): 18 s on 16 vCPUs (AMD EPYC).", "r²SCAN single point with band energies (10 atoms, 288 k-points, bands at 254 k-points): 20 s on 16 vCPUs (AMD EPYC).", "Together these used 53 vCPU-minutes."]}}